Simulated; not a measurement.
{"formula": "CdZnS2", "space_group": "P-4m2", "property": "point defect", "of": {"defect": "Li on Zn's site"}, "method": {"name": "DD-RSH-CAM supercell at one k-point, with the atoms held where r²SCAN left them after a search in PBEsol, and corrected for its size", "program": "VASP 6.6.1, with our DFT code for the band gap and the permittivities, and pydefect 0.10.1 for the correction", "known_error": "Four deep acceptors' levels were 0.4 to 1.2 eV deeper than measured."}, "notes": ["Charges from +1 to −1 were calculated, in a supercell of 48 atoms whose images lie 10.5 Å apart. There, at one k-point, VASP relaxed seven defect structures with PBEsol, and then, with r²SCAN, the best at each charge that the defect held. A relaxation stops, often at its first step in the second functional, once it is predicted to gain under 4 meV more in the first or 8 meV in the second, and that gain is counted. One that runs out of steps may have up to 50 meV left. The size correction (after Kumagai and Oba) uses a static permittivity of 8.8 to 9.1 by axis.", "VASP then ran DD-RSH-CAM on four of the defect's structures and on the perfect cell, with the atoms held. Those are the states that were stable in r²SCAN or might become so, and the hybrid hasn't tested any other charge. The valence-band top is the perfect cell's highest level, moved by r²SCAN's step from its k-point to the true top, and the gap of 3.2 eV is DD-RSH-CAM's by our DFT code. DD-RSH-CAM's share of exact exchange falls from 100% at short range to 18% at long range, which is the inverse of the crystal's electronic permittivity, and is half way between at 0.4 Å.", "This Li has no valence electron left to give once the defect's charge is −1, so at +1 the further holes are on the host's atoms, some of which may have formed a new bond. Only the nearest neighbours are listed, so longer bonds may be left out.", "The remaining notes are on the crystal's structure and ground state.", "The gap in r²SCAN is typically 20 to 30% too narrow, by our tests."], "caution": "Some of these results are doubtful; see the notes after them.", "structure": {"cell": {"a": 3.953, "c": 5.709}, "sites": [["Cd", "1a", 0, 0, 0], ["Zn", "1c", 0.5, 0.5, 0.5], ["S", "2g", 0, 0.5, 0.276]], "relaxed_in": "r²SCAN", "starting_structure": "a calculated one from the Materials Project"}, "values": {"host_band_gap_eV": 3.15, "stable_charges": [1, -1], "further_charges_may_be_stable": true, "transition_levels": [{"charges": "+1/-1", "above_valence_band_eV": 0.52, "below_conduction_band_eV": 2.63}]}, "ground_state": {"method": "r²SCAN", "program": "our DFT code", "energy_above_hull_meV_per_atom": 20, "magnetic_order": "none"}, "notes_on_the_results": {"notes": ["As the Fermi level rises through the gap, the defect's charge goes from +1 to −1. (+1/−1) lies 0.52 eV above the valence-band top and 2.63 eV below the conduction-band bottom. It takes more than one electron at once (negative U), and there the charge 0 lies 0.25 eV higher.", "Counting from the valence-band top, the study from r²SCAN's energies, in HSE06's gap of 2.5 eV, has (0/−1) at 0.23 eV. That puts (0/−1) 2.31 eV below HSE06's conduction-band bottom.", "At a charge of −1, it has 4 S at 2.42 Å, where Zn had 4 S at 2.35 Å. At a charge of +1, it has 4 S at 2.28 to 2.39 Å, where Zn had 4 S at 2.35 Å, and lies 0.5 Å off the site, and 2 S atoms have moved 0.9 Å off their sites.", "No starting structure put a second hole into the first one's distortion, so a state with two may lie lower than any here, which would deepen its level or add one.", "The remaining notes are on the crystal's structure and ground state.", "Another structure of this formula, one built by analogy in space group I-42d, lies 12 meV per atom below the crystal."]}, "run_times": {"this_property": ["Our DFT code, r²SCAN DFPT permittivity and Born charges with their ground state (4 atoms, 150 k-points, 600-point k-mesh for the field's response in a reduced basis): 75 s on 4 vCPUs (Intel Xeon).", "Our DFT code, RPA@r²SCAN dielectric matrix at one q-point with its ground state (4 atoms, 4 k-points, 801 empty bands, 150 eV screening cutoff): 10 s on 4 vCPUs (Intel Xeon).", "Our DFT code, DD-RSH-CAM single point (4 atoms, 108 k-points): 38 s on 16 vCPUs (Intel Xeon).", "Our DFT code, r²SCAN single point (4 atoms, 96 k-points): 2 s on 4 vCPUs (Intel Xeon).", "Our DFT code, HSE06 single point (4 atoms, 108 k-points): 6 s on 16 vCPUs (Intel Xeon).", "Our DFT code, r²SCAN single point with band energies (4 atoms, 216 k-points, bands at 4 k-points): 4 s on 4 vCPUs (Intel Xeon).", "Our DFT code, r²SCAN DFPT Γ-point phonons, permittivity and Born charges with their ground state (4 atoms, 150 k-points, 600-point k-mesh for the field's response in a reduced basis): 1.7 min on 4 vCPUs (Intel Xeon).", "pydefect, finite-size charge corrections, 12 runs: 1 to 3 s each on 4 vCPUs, summing to 27 s.", "Its runs, timed or not, include those on the perfect crystal, and the semilocal search for the defect's structures."]}}